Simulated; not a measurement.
{"formula": "RaCeN2", "space_group": "P6_3/mmc", "property": "relaxed structure and formation energy", "method": {"name": "r²SCAN", "program": "our DFT code", "known_error": "On compounds other than oxides and halides in our tests, it missed measured formation enthalpies by 0.06 eV per atom and volumes by 1.6% on average."}, "notes": ["A learned potential took the relaxation's first steps, and DFT finished it. No distortion of lower symmetry was looked for, except any that an order of spins or orbitals brings, so the crystal may be unstable against one.", "The values with spin–orbit coupling rest on a further run, with no atom moved. All the others leave it out. In our tests on six compounds, our DFT code and VASP differed by 0.01 eV per atom on average in the coupling's effect on the formation energy.", "The hull is built from a list of measured and predicted phases of these elements, in the same method. Most of those were relaxed by a learned potential and then loosely by DFT, which in a few left the potential's cell as it was.", "The formation energy is relative to bcc Ra, fcc Ce and N₂ molecules.", "Nearly all the compounds of Ra from which the hull is built are copies of like elements' compounds, so a missing competing phase is likelier than usual.", "Radium has no stable isotope, so this crystal is radioactive."], "values": {"formation_energy_eV_per_atom": -1.123, "energy_above_hull_meV_per_atom": 0, "cohesive_energy_eV_per_atom": 4.88, "band_gap_eV": 0.99, "gap_is_direct": false, "least_direct_gap_eV": 1.11, "density_g_per_cm3": 8.49, "volume_Å3_per_atom": 19.27, "magnetic_order": "none", "formation_energy_with_spin_orbit_eV_per_atom": -1.133, "band_gap_with_spin_orbit_eV": 1.02, "least_direct_gap_with_spin_orbit_eV": 1.05, "dimensions_of_bonding": 3, "is_polar": false, "nearest_neighbours_Å": {"Ce–N": 2.46, "Ra–N": 2.95}, "neighbours": {"Ra": "6 N at 2.95 Å [RaN₆ trigonal prism]", "Ce": "6 N at 2.46 Å and 6 Ce at 3.71 Å [CeN₆ octahedron, angles 82 to 98°]", "N": "3 Ce at 2.46 Å and 3 Ra at 2.95 Å"}, "shortest_distances_of_other_pairs_Å": {"Ra–Ra": 3.71, "Ra–Ce": 3.88}, "lowest_mixture_of_other_formulas": [{"formula": "Ce3N4", "space_group": "R-3m", "share_of_atoms": 0.583, "formation_energy_eV_per_atom": -1.582, "structure_is_by_analogy": true}, {"formula": "Ra2N", "space_group": "R-3m", "share_of_atoms": 0.333, "formation_energy_eV_per_atom": -0.375, "structure_is_by_analogy": true}, {"formula": "RaN2", "space_group": "C2/c", "share_of_atoms": 0.083, "formation_energy_eV_per_atom": -0.538, "structure_is_by_analogy": true}], "energy_above_that_mixture_meV_per_atom": -30}, "structure": {"cell": {"a": 3.712, "c": 12.921}, "sites": [["Ra", "2c", "1/3", "2/3", 0.25], ["Ce", "2a", 0, 0, 0], ["N", "4f", "1/3", "2/3", 0.5934]], "relaxed_in": "r²SCAN", "before_relaxation": {"source": "a calculated one, made by putting other elements into a structure from the Materials Project or the Crystallography Open Database, with its cell estimated from like compounds, by learned potentials and a fit to DFT's volumes", "space_group": "P6_3/mmc", "cell": {"a": 3.731, "c": 12.855}, "sites": [["Ra", "2c", "1/3", "2/3", 0.25], ["Ce", "2a", 0, 0, 0], ["N", "4f", "1/3", "2/3", 0.5966]]}}, "notes_on_the_results": {"notes": ["Through its 6 N, Ra shares edges with 6 Ra and 6 Ce, and corners with 6 Ce. Through its 6 N, Ce shares edges with 6 Ra and 6 Ce, and corners with 6 Ra.", "Another structure of this formula, one built by analogy with a form of SrCeN₂, in space group R-3m, lies 38 meV per atom above the crystal.", "The relaxed crystal is itself among the listed phases, one built by analogy with a form of BaCeN₂.", "No moments survive from a start with parallel spins.", "The band gap is indirect, from K to M. The least direct gap lies at M.", "At its size, the gap in r²SCAN is typically 20 to 40% too narrow, by our tests, and can be under half the real one."]}, "run_times": {"relaxation_and_ground_state": ["Our DFT code, r²SCAN single point, 3 runs (8 atoms): from 15 s (54 k-points) to 38 s (72 k-points, spin-polarised) on 4 vCPUs (Intel Xeon), summing to 73 s.", "Our DFT code, r²SCAN relaxation (8 atoms, 192 k-points, 7 steps): 86 s on 4 vCPUs (Intel Xeon).", "Our DFT code, r²SCAN single point with band energies, 2 runs (8 atoms, 72 k-points): 17 s (bands at 25 k-points) and 19 s (bands at 64 k-points) on 4 vCPUs (Intel Xeon).", "Our DFT code, r²SCAN+SOC single point with band energies (8 atoms, 54 k-points, bands at 9 k-points): 1.8 min on 4 vCPUs (Intel Xeon).", "Together these used 20 vCPU-minutes."]}}